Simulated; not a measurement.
{"formula": "Rb2KAcF8", "space_group": "I-4m2", "property": "relaxed structure and formation energy", "method": {"name": "r²SCAN", "program": "dft", "known_error": "On oxides and halides in our tests, it missed measured formation enthalpies by 0.07 eV per atom and volumes by 1% on average."}, "notes": ["DFT took every step of the relaxation. No distortion of lower symmetry was looked for, except any that an order of spins or orbitals brings, so the crystal may be unstable against one.", "The values with spin–orbit coupling rest on a further run, with no atom moved and the spins started along c. All the others leave it out.", "The hull is built from a list of measured and predicted phases of these elements, in the same method. Most of those were relaxed by a learned potential and then loosely by DFT, which in a few left the potential's cell as it was.", "The states at the Fermi level are averaged over about 0.1 eV.", "A label such as Rb1 counts that element's sites, in the structure's order.", "The formation energy is relative to bcc Rb, bcc K, fcc Ac and F₂ molecules.", "Our list of phases has no other structure of this formula, so none was compared.", "Actinium has no stable isotope, so this crystal is radioactive.", "r²SCAN can give a metal moments that are too large, or that the real one lacks, and can choose the wrong order."], "caution": "Some of these results are doubtful; see the notes after them.", "structure": {"cell": {"a": 6.725, "c": 10.528}, "sites": [["Rb", "2a", 0, 0, 0], ["Rb", "2c", 0, 0.5, 0.25], ["K", "2b", 0, 0, 0.5], ["Ac", "2d", 0, 0.5, 0.75], ["F", "16j", 0.222, 0.2662, 0.6301]], "relaxed_in": "r²SCAN", "before_relaxation": {"source": "a calculated one from the Alexandria database", "space_group": "I-4m2", "cell": {"a": 6.756, "c": 11.057}, "sites": [["Rb", "2a", 0, 0, 0], ["Rb", "2c", 0, 0.5, 0.25], ["K", "2b", 0, 0, 0.5], ["Ac", "2d", 0, 0.5, 0.75], ["F", "16j", 0.2212, 0.2688, 0.6332]]}}, "values": {"formation_energy_eV_per_atom": -2.917, "energy_above_hull_meV_per_atom": 128, "cohesive_energy_eV_per_atom": 3.99, "band_gap_eV": 0.0, "states_at_fermi_level_per_eV_per_atom": 0.31, "unenhanced_sommerfeld_coefficient_mJ_per_K2_per_mol_of_atoms": 0.74, "density_g_per_cm3": 4.11, "volume_Å3_per_atom": 19.84, "magnetic_order": "ferromagnetic", "kind_of_order_is_decided_in_this_method": false, "net_moment_μB_per_formula_unit": 2.0, "formation_energy_with_spin_orbit_eV_per_atom": -2.916, "band_gap_with_spin_orbit_eV": 0.0, "states_at_fermi_level_with_spin_orbit_per_eV_per_atom": 0.31, "dimensions_of_bonding": 3, "is_polar": false, "nearest_neighbours_Å": {"Ac–F": 2.51, "K–F": 2.7, "Rb–F": 2.8}, "neighbours": {"Rb1": "8 F at 2.80 Å [distorted RbF₈ cube]", "Rb2": "8 F at 2.88 Å [distorted RbF₈ cube]", "K": "8 F at 2.70 Å [distorted KF₈ cube]", "Ac": "8 F at 2.51 Å [AcF₈ cube]", "F": "1 Ac at 2.51 Å, 1 K at 2.70 Å and 2 Rb at 2.80 and 2.88 Å"}, "lowest_mixture_of_other_formulas": [{"formula": "RbF2", "space_group": "I4/mmm", "share_of_atoms": 0.5, "formation_energy_eV_per_atom": -2.038, "structure_is_from": "Alexandria"}, {"formula": "KAcF4", "space_group": "Cm", "share_of_atoms": 0.5, "formation_energy_eV_per_atom": -4.051, "structure_is_by_analogy": true}], "energy_above_that_mixture_meV_per_atom": 128, "lower_form_from_a_second_start": {"space_group": "C2", "cell": {"a": 9.285, "b": 9.571, "c": 6.961, "beta": 128.32}, "sites": [["Rb", "2a", 0, 0, 0], ["Rb", "2b", 0, 0.2472, 0.5], ["K", "2a", 0, 0.4492, 0], ["Ac", "2b", 0, 0.699, 0.5], ["F", "4c", 0.0808, 0.7197, 0.1843], ["F", "4c", 0.0904, 0.9577, 0.6795], ["F", "4c", 0.1266, 0.502, 0.7667], ["F", "4c", 0.1788, 0.2331, 0.2995]]}}, "notes_on_the_results": {"notes": ["A second start reached a lower form with another magnetic state, so the kind of order isn't decided.", "Started from a learned potential's guess instead, DFT relaxes the crystal into another form, with space group C2 and 20.22 Å³ per atom, which is 40 meV per atom lower, and which the energy above the hull doesn't count. That form is ferrimagnetic, with moments of up to 0.48 μB within atomic spheres.", "Neighbours in that form: Rb1 has 8 F at 2.77 to 2.87 Å [distorted RbF₈ cube]. Rb2 has 8 F at 2.76 to 3.07 Å [distorted RbF₈ cube]. K has 8 F at 2.58 to 2.99 Å [distorted KF₈ cube]. Ac has 8 F at 2.38 to 2.73 Å [distorted AcF₈ cube]. F1 and F2 have 1 F at 1.96 to 2.01 Å, 1 Ac at 2.66 to 2.73 Å, 1 K at 2.78 to 2.99 Å and 2 Rb at 2.86 to 3.07 Å. F3 and F4 have 1 Ac at 2.38 to 2.41 Å, 1 K at 2.58 to 2.66 Å and 2 Rb at 2.76 to 2.84 Å. The shortest Rb–K distance is 3.98 Å.", "The other values and the later notes are of the crystal, and not of that form.", "The magnetic order is undecided, since the lowest states are too close to rank with confidence.", "The crystal's carriers and moments are those of holes in its anions' p bands. A functional without exact exchange spreads such holes too far, and so can a hybrid on the same symmetric structure. A real crystal would probably trap them, on single anions or in bonds between two, and not be a magnetic metal.", "With spin–orbit coupling it has no gap, as the last band that the electrons could fill and the next, of both spins together, overlap by at least 0.02 eV. Without it there is none, as they overlap by at least 0.04 eV. The two overlaps come from different k-points, so a change in them needn't all be the coupling's. With so many states at the Fermi level, that doesn't mean that it is near a gap."]}, "run_times": {"relaxation_and_ground_state": ["The learned potential PET-MAD, first guess at the structure, which DFT may not use (12 atoms): 13 s on 4 vCPUs (AMD EPYC).", "r²SCAN single point, 53 runs: from 5 s (12 atoms, 75 k-points, light settings) to 2.9 min (12 atoms, 75 k-points, spin-polarised, light settings) on 4 vCPUs (AMD EPYC), summing to 30 min.", "r²SCAN single point, 52 runs (spin-polarised): from 11 s to 1.9 min (both of those: 24 atoms, 64 k-points, light settings) on 16 vCPUs (AMD EPYC), summing to 26 min.", "r²SCAN relaxation, 18 runs (spin-polarised): from 13 s (12 atoms, 75 k-points, 2 steps) to 16 min (12 atoms, 147 k-points, 26 steps) on 16 vCPUs (AMD EPYC), summing to 41 min.", "r²SCAN relaxation, with its SCF unconverged (12 atoms, 147 k-points, spin-polarised, 3 steps): 2.1 min on 16 vCPUs (AMD EPYC).", "r²SCAN single point with band energies, 2 runs (12 atoms, 432 k-points, spin-polarised): 21 s (bands at 19 k-points) and 31 s (bands at 106 k-points) on 16 vCPUs (AMD EPYC).", "r²SCAN single point with density of states (12 atoms, 75 k-points, 600-point k-mesh for the density of states, spin-polarised): 13 s on 16 vCPUs (AMD EPYC).", "r²SCAN+SOC single point with density of states (12 atoms, 75 k-points, 600-point k-mesh for the density of states): 53 s on 16 vCPUs (AMD EPYC).", "r²SCAN+SOC single point with band energies (12 atoms, 75 k-points, bands at 16 k-points): 29 s on 16 vCPUs (AMD EPYC).", "Together these used 21 vCPU-hours."]}}